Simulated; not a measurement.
{"property": "XPS core-level shifts at a defect", "host": "silicon", "formula": "Si", "space_group": "Fd-3m", "defect": "Ge on a site of Si next to an interstitial O", "symbol": "Ge_Si–O_i(0)", "charge": 0, "series": ["Core-level shifts of O in silicon", "Core-level shifts of Ge in silicon", "Core-level shifts of the host's atoms around a guest on a site of Si next to an interstitial O in silicon"], "method": "Every value is calculated by DFT, and not measured, in the plane-wave PAW program VASP 6.6.1. The cell has 216 sites, on a lattice from r²SCAN in our DFT code, with one mean-value k-point, a cutoff of 410 eV, a finer grid for the density than usual and the PAW files Ge_d_GW, O and Si_GW. The start is the lowest state of this charge in an earlier search of many sites, shapes and spins, in r²SCAN and HSE06. Its relaxation is in the meta-GGA r²SCAN, as a closed shell. That state's bonds, charges and core levels are used to choose at most three atoms, within 5.5 Å of the defect. On that structure, r²SCAN, the screened hybrid HSE06 and the GGA PBEsol give each one's binding energy as the difference of two total energies (ΔSCF), without and with a whole core hole. Its electron leaves the cell, the valence electrons relax, and the atoms and the other core electrons are held. The hole has no spin, and there is no spin–orbit coupling. Such an energy holds a constant of the PAW file, so only its shift is given, from a reference in the same supercell. Our own code aligns each cell with the perfect one by its far atoms' core levels, and takes out the potential of a charged defect's images, as Kumagai and Oba's point charges (Phys. Rev. B 89, 195205) in the crystal's calculated static permittivity. The warm-ups start from neutral atoms' density, which in a charged cell draws a harmless warning from VASP's mixer (BRMIX).", "definitions": "A positive shift is to a higher binding energy. It's that between two peaks of one sample, with one Fermi level, in the limit of few defects. A defect that moves the Fermi level also moves all the peaks together, which isn't counted. A charged defect's own potential is counted, with no screening by free carriers or by a nearby defect of the other sign. The initial-state part is from the Kohn–Sham core level in the ground state, and the screening part is the rest, which is negative where the electrons screen the hole better than at the reference. The final state is the one that an SCF with a closed shell reached, and there are no satellites, widths or intensities. Few atoms lie beside a dilute defect, so a shift doesn't show that its peak could be seen. A small v is a vacancy.", "lab_check": "This method missed its lab check, whose mark was a mean miss of 25%. On 36 shifts of a host's atom with one or two known bonds changed, r²SCAN's mean miss was 0.63 eV, or 56% of the measured shifts' mean size (59% in HSE06 and 52% in PBEsol). Of the 34 that were measured at 0.3 eV or more, it gave 33 the right sign and 1 almost no shift, but it gave the smaller shift of Si–H in silicon the wrong sign. All are lines of O, C, Si, Ge or As, so no metal's line was checked, and none was measured at a lone defect in a bulk crystal. They are of the same bond at a surface, at an interface or in a film, where its strain, screening and charge differ. Our shift was too large in 13 of the 14 where our defect was charged (mostly O–H), and too small in 15 of the 22 where it was neutral. On 6 shifts between two forms of a guest, mostly in heavily doped or implanted samples, r²SCAN's mean miss was 2.55 eV (89%), with every sign right. Most of that miss is from two shifts in SiO₂ between forms of opposite charge, which it made about 2.5 times too large.", "known_error": "In our tests in r²SCAN, a cell about twice as large moved 35 shifts at 16 charged defects by a mean 0.02 eV (1.5% of their mean size) and at most 0.08, and 12 shifts at 6 neutral ones by a mean 0.04 eV (6%) and at most 0.15, at a deep defect in silicon. A cutoff of 600 eV with harder PAW files for the light elements moved 20 shifts by a mean 0.01 eV (0.7%). Like atoms' core levels in the perfect cells differ by up to 0.04 eV, and mostly by under 0.01, so a shift of under 0.1 eV means little. Searching 61 defects again, with three times the random moves, found a lower state at 7 of their 183 stable charges (4%).", "notes": ["With one k-point, atoms that should be alike beside a deep defect in silicon can differ in their places and shifts, and the most shifted of them is the one given. ", "In our tests on a few gas molecules, the frozen core of this PAW file for Si made Si 2p shifts about 10% larger than all-electron ΔSCF's in PySCF with bonds to F or Cl, and about 20% with bonds to O."], "lines": [{"line": "O 1s", "atom": "O1", "which": "the defect's own O", "neighbours_in_r²SCAN": "2 Si at 1.61 Å", "against": "the line of O_i(0) in the same crystal", "shift_eV": {"r²SCAN": 0.02, "HSE06": 0.02, "PBEsol": 0.02}, "agreement_between_methods": "The three methods agree that it's within 0.1 eV of zero. They span 0.00 eV.", "parts_in_r²SCAN_eV": {"initial_state": 0.03, "screening": -0.01}, "alignment_and_images_included_in_r²SCAN_eV": -0.01, "reference_sites_in_r²SCAN": [{"neighbours": "2 Si at 1.61 Å"}]}, {"line": "Ge 2p", "atom": "Ge2", "which": "the defect's own Ge", "neighbours_in_r²SCAN": "4 Si at 2.37 to 2.40 Å", "against": "the line of Ge_Si(0) in the same crystal", "shift_eV": {"r²SCAN": -0.09, "HSE06": -0.09, "PBEsol": -0.09}, "agreement_between_methods": "The three methods agree that it's within 0.1 eV of zero. They span 0.00 eV.", "parts_in_r²SCAN_eV": {"initial_state": -0.09, "screening": 0.0}, "alignment_and_images_included_in_r²SCAN_eV": 0.02, "reference_sites_in_r²SCAN": [{"neighbours": "4 Si at 2.39 to 2.40 Å"}]}, {"line": "Si 2p", "atom": "Si3", "which": "the Si whose bonds the defect changes most, or one of several such, which is on or near a site of its own, 1.6 Å from the nearest part of the defect", "neighbours_in_r²SCAN": "1 O at 1.61 Å, 2 Si at 2.32 Å and 1 Ge at 2.37 Å", "against": "the line of Si in the perfect crystal", "shift_eV": {"r²SCAN": 0.6, "HSE06": 0.57, "PBEsol": 0.52}, "agreement_between_methods": "The three methods agree on the sign. They span 0.08 eV, or 14% of their mean size.", "parts_in_r²SCAN_eV": {"initial_state": 0.31, "screening": 0.29}, "alignment_and_images_included_in_r²SCAN_eV": 0.01, "reference_sites_in_r²SCAN": [{"neighbours": "4 Si at 2.36 Å"}]}], "structure_in_r²SCAN": {"shape": "One O lies between the sites, with 2 Si at 1.61 Å. One Ge lies on a 4-fold site of Si, with 4 Si at 2.37 to 2.40 Å. Those two atoms are 3.23 Å apart. Of the host's other atoms, these have drawn apart: Si–Si from 2.36 to 3.20 Å.", "largest_force_eV_per_Å": 0.01, "triplet_above_the_closed_shell_at_this_structure_and_k_point_eV": 1.1, "nearest_and_most_shifted_atoms": {"columns": "atom, x, y and z (Å from the defect's middle), and initial-state shift (eV; Ge 2p, O 1s and Si 2p) from its own site in the perfect crystal, or for one of the defect's own atoms from its reference", "rows": ["O1 0.414 1.076 1.131 +0.03", "Ge2 -0.414 -1.075 -1.131 -0.09", "Si3 1.210 0.135 0.092 +0.31", "Si4 -0.669 1.968 1.926 +0.26", "Si5 0.969 -2.440 -2.492 +0.02", "Si6 -1.806 0.380 -2.430 +0.10", "Si7 -1.807 -2.373 0.329 +0.10", "Si8 0.869 3.210 3.154 -0.20", "Si9 2.411 -1.130 1.627 -0.20", "Si10 2.393 1.689 -1.169 -0.20", "Si11 -1.904 0.393 3.122 -0.18", "Si12 -1.885 3.159 0.330 -0.15", "Si13 2.250 1.725 4.371 +0.06", "Si14 3.628 0.355 3.003 +0.06", "Si15 -0.434 -3.760 -3.813 -0.04", "Si16 -3.163 -3.721 -1.048 +0.02"]}, "references": {"Ge_Si(0)": "One Ge lies on a 4-fold site of Si, with 4 Si at 2.39 to 2.40 Å.", "O_i(0)": "One O lies between the sites, with 2 Si at 1.61 Å. Of the host's other atoms, these have drawn apart: Si–Si from 2.36 to 3.21 Å."}, "primitive_cell_Å": ["0.0000 2.7221 -2.7221", "-2.7221 -2.7221 0.0000", "0.0000 2.7221 2.7221"], "supercell_matrix": [[-3, -6, -3], [-3, 0, 3], [-3, 0, -3]], "nearest_image_Å": 16.3}, "run_times": ["r²SCAN relaxation in VASP, with core levels and a triplet's single point, 3 runs (216 to 217 atoms): 1,030 to 2,202 s each on 16 vCPUs (AMD EPYC).", "r²SCAN relaxation of the perfect cell in VASP, with core levels (216 atoms): 643 s on 16 vCPUs (AMD EPYC).", "r²SCAN single point in VASP, and its Bader charges in critic2 (216 atoms): 1,472 s on 16 vCPUs (AMD EPYC).", "r²SCAN single points without a core hole and with each, in VASP, from a semilocal warm-up, 4 runs (216 to 217 atoms): 648 to 1,502 s each on 16 vCPUs (AMD EPYC, Intel Xeon).", "HSE06 single point without a core hole, in VASP, from a semilocal warm-up, 4 runs (216 to 217 atoms): 1,165 to 1,827 s each on 16 vCPUs (AMD EPYC, Intel Xeon).", "HSE06 single point with a core hole, in VASP, from a semilocal warm-up, 6 runs (216 to 217 atoms): 1,073 to 3,057 s each on 16 vCPUs (AMD EPYC, Intel Xeon).", "PBEsol single points without a core hole and with each, in VASP, from a semilocal warm-up, 4 runs (216 to 217 atoms): 422 to 1,445 s each on 16 vCPUs (AMD EPYC).", "PBEsol single point without a core hole, in VASP, from a semilocal warm-up (216 atoms): 143 s on 16 vCPUs (Intel Xeon)."]}